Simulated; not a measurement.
{"material": "V on InGaAs₂(001)", "family": "semiconductors under one contact", "design": {"semiconductor": "InGaAs2", "face": "(001)", "contact": "V"}, "name": "V on InGaAs₂(001)", "semiconductor": "InGaAs2", "semiconductor_face": "(001)", "contact": "V", "contact_structure": "bcc", "contact_space_group": "Im-3m", "spin": "none, so any magnetic order is left out", "terminating_element": null, "segregated_element": null, "method": "Periodic cells of alternating semiconductor and contact, each with two interfaces and its own orientation of the contact, which takes the strain. The learned potential PET-MAD chose each cell's endings and arrangement. Our DFT code then relaxed all but the semiconductor's middle in r²SCAN (PAW, 480 eV). A barrier joins r²SCAN's Fermi level to the bulk's HSE06 band edges through the electrostatic potential in that middle, with spin–orbit coupling in the valence edge. It and the interface energy are means of the cell's two interfaces. The interface energy is against the bulk semiconductor and the strained contact, whose strain energy is the learned potential's, at the chemical potentials given, which are in the middle of any range that is left free, and against the pure element for any added atoms. That with no reservoir has each cell at the potentials that favour it least, of those that the two crystals allow with the difference between the two mixed elements held as given. A relaxation has settled once its forces are under 0.12 eV/Å and the next step promises under 0.03 eV, or once they are under 0.35 eV/Å and two steps have gained under 0.03 eV.", "check_against_measurements": {"summary": "The calculated electron barriers were compared with 84 published values, for cleanly laid metals and a few silicides on 16 semiconductors, and their difference between two semiconductors under one contact was 0.42 eV off (root mean square), or 0.38 eV without two partly finished cases. Diamond, SiC, GaN and ZnO were then set aside, as their barriers had been 0.6 to 1.2 eV off in separate checks of changing the contact, and on the other eleven it was 0.30 eV off, against 0.58 eV for predicting none, with barriers that were 0.16 eV too low on average, and nearly 0.4 eV on ZnS, ZnTe and CdTe. The difference between two contacts on one III–V crystal was worse than predicting none, and so was that between two nitrides or other such compounds on Si or Ge. On Ge, counting a later comparison, six of the seven contacts that were calculated under 0.35 eV measure 0.49 to 0.60. The ordered alloys, InAs, GaSb, AlSb, AlP, BP, BAs, BeTe, CdSe, the polar faces of CdS, compound contacts on any of these but Si and Ge, hole barriers, interface energies and the effect of changing the face are unchecked.", "properties": {"electron barrier": {"bar": "missed, with an error in a change of 0.42 eV, against a bar of 0.40 and 1.50 for predicting no change, once two partly finished cases are counted", "least_change_taken_as_resolved": "0.45 eV"}}, "failed": {"a barrier's change between two contacts on one III–V crystal": "an error in a change of 0.22 eV, against a bar of 0.40 and 0.17 for predicting no change", "a barrier's change between two nitrides or other such compounds on Si or Ge": "an error in a change of 0.36 eV, against a bar of 0.40 and 0.26 for predicting no change"}}, "notes": ["arsenic's chemical potential is against its layers as r²SCAN relaxed them, which lie much further apart than in grey arsenic", "every interface is clean and at 0 K; the search lets the outer 3 to 4 Å of each crystal mix, which for a reactive metal can take up most or all of the contact, as that may be only 11 Å thick", "the search is short and can miss the lowest arrangement, and the barriers have no image lowering or band bending", "the k-mesh is shifted to leave out the zone's centre, so states at a band's very edge aren't sampled; a negative barrier means that the Fermi level lies in the band, and its size is rough", "VASP supplied the band edges' small steps from the k-mesh to the true extrema, and the spin–orbit shift", "the two mixed elements' chemical potentials differ as the energies of formation of InAs and GaAs do, or as nearly as the contact allows", "InGaAs₂ is an ordered crystal, which stands for the alloy with equal parts"], "caution": "Some of these results are doubtful; see the notes after them.", "electron_barrier_eV": 0.03, "hole_barrier_eV": 0.49, "hse06_band_gap_eV": 0.52, "interface_energy_J_per_m2": null, "interface_energy_with_no_reservoir_J_per_m2": null, "values_are": "means over the cells", "cells_without_a_result": 0, "barrier_standard_error_eV": 0.08, "barrier_standard_error_is": "from the difference between a cell's two interfaces", "chemical_potentials_against_the_elements_eV": {"In": -0.36, "Ga": -0.49, "As": -0.36, "V": 0.0}, "cells": [{"contact_face": "(110)", "contact_strains_percent": [4.5, -1.5], "area_angstrom2": 51.8, "formula": "As28Ga13In12V53", "electron_barrier_eV": 0.18, "hole_barrier_eV": 0.34, "interface_energy_J_per_m2": null, "rough_electron_barriers_at_the_semiconductors_upper_and_lower_faces_from_the_field_in_its_middle_eV": [-0.1, 0.45], "k_mesh": [6, 4, 1], "largest_force_eV_per_angstrom": 0.072, "relaxation_settled": true, "thickest_mixed_layer_angstrom": 2.5, "contact_atoms": 53, "contact_atoms_over_3.6_angstrom_from_the_semiconductors": 26, "structure_from_the_learned_potential": {"lattice_angstrom": [[4.154, 4.154, 0.0], [-8.308, 4.154, 0.0], [2.112, 1.009, 38.735]], "species": ["V", "V", "V", "V", "V", "V", "V", "V", "As", "As", "V", "V", "V", "V", "V", "V", "As", "As", "In", "In", "In", "As", "As", "As", "Ga", "Ga", "Ga", "As", "As", "As", "In", "In", "In", "As", "As", "As", "Ga", "Ga", "Ga", "As", "As", "As", "In", "In", "In", "As", "As", "As", "Ga", "Ga", "Ga", "As", "As", "As", "In", "In", "In", "As", "As", "As", "Ga", "Ga", "V", "Ga", "Ga", "As", "V", "V", "V", "V", "V", "V", "As", "As", "V", "V", "V", "V", "V", "V", "V", "V", "V", "V", "V", "V", "V", "V", "V", "V", "V", "V", "V", "V", "V", "V", "V", "V", "V", "V", "V", "V", "V", "V", "V", "V"], "cartesian_positions_angstrom": [[0.548, 2.54, -15.291], [2.551, 4.573, -15.261], [-4.693, 3.472, -15.254], [-2.553, 5.641, -15.211], [-5.18, 6.117, -15.222], [-7.284, 4.045, -15.177], [-2.078, 3.032, -15.116], [-0.007, 5.098, -15.085], [-0.522, 1.538, -13.281], [-3.677, 4.561, -13.219], [1.589, 3.419, -13.193], [-6.213, 5.119, -13.171], [-4.23, 7.168, -13.128], [-1.572, 6.616, -13.055], [-3.094, 2.003, -13.055], [-1.138, 4.104, -12.8], [-6.962, 3.796, -11.276], [0.74, 4.549, -11.231], [2.222, 2.197, -10.489], [-2.058, 2.628, -10.256], [-1.902, 5.714, -10.152], [0.083, 2.093, -8.766], [-4.143, 6.133, -8.681], [-4.077, 2.153, -8.519], [-4.235, 4.179, -7.178], [-0.001, 0.0, -7.398], [0.064, 4.126, -7.299], [-6.314, 4.157, -5.895], [2.124, 4.142, -5.933], [-2.056, 4.162, -5.93], [-2.077, 6.231, -4.323], [2.077, 2.077, -4.323], [-2.077, 2.077, -4.323], [0.0, 6.231, -2.726], [-4.154, 6.231, -2.726], [0.0, 2.077, -2.726], [-4.154, 4.154, -1.363], [0.0, 0.0, -1.363], [0.0, 4.154, -1.363], [-6.231, 4.154, 0.0], [2.077, 4.154, 0.0], [-2.077, 4.154, 0.0], [-2.077, 6.231, 1.597], [2.077, 2.077, 1.597], [-2.077, 2.077, 1.597], [0.0, 6.231, 3.195], [-4.154, 6.231, 3.195], [0.0, 2.077, 3.195], [-4.154, 4.154, 4.557], [0.0, 0.0, 4.557], [0.0, 4.154, 4.557], [-6.231, 4.094, 5.973], [2.097, 4.216, 5.905], [-2.098, 4.137, 5.919], [2.051, 2.116, 7.417], [-2.189, 2.094, 7.575], [-2.114, 6.142, 7.596], [0.015, 2.47, 8.989], [-0.049, 6.003, 9.226], [-4.294, 5.968, 9.252], [-4.666, 3.81, 10.627], [2.646, 3.744, 10.764], [0.15, 4.082, 10.875], [-3.055, 7.117, 11.024], [0.504, 1.469, 11.132], [-2.174, 4.128, 11.184], [-6.101, 4.124, 12.947], [-1.534, 5.697, 13.003], [-0.945, 2.97, 13.049], [1.598, 2.576, 13.092], [-3.583, 3.565, 13.104], [-0.451, 0.319, 13.116], [1.05, 5.142, 13.16], [-4.198, 6.064, 13.32], [0.566, 1.434, 15.116], [-4.628, 2.472, 15.12], [-2.555, 4.579, 15.118], [2.647, 3.509, 15.176], [-1.988, 2.001, 15.209], [0.011, 4.02, 15.212], [-3.022, 7.185, 15.237], [-5.203, 5.011, 15.303], [-3.587, 3.502, 17.252], [-0.996, 2.995, 17.278], [-1.517, 5.585, 17.226], [-6.196, 4.024, 17.308], [1.596, 2.481, 17.251], [1.078, 5.069, 17.252], [-4.111, 6.106, 17.283], [-0.486, 0.395, 17.244], [-2.553, 4.548, 19.363], [0.038, 4.036, 19.351], [-4.625, 2.462, 19.369], [-5.152, 5.07, 19.358], [2.63, 3.516, 19.362], [-2.041, 1.955, 19.347], [-3.072, 7.139, 19.35], [0.552, 1.442, 19.369], [-1.51, 5.584, 21.465], [1.07, 5.073, 21.499], [-3.591, 3.494, 21.438], [-4.112, 6.092, 21.449], [-0.485, 0.405, 21.413], [-0.999, 3.002, 21.475], [-6.191, 4.035, 21.458], [1.587, 2.484, 21.454]]}, "structure_relaxed_in_r2scan": {"lattice_angstrom": [[4.154, 4.154, 0.0], [-8.308, 4.154, 0.0], [2.132, 0.984, 38.531]], "species": ["V", "V", "V", "V", "V", "V", "V", "V", "As", "As", "V", "V", "V", "V", "V", "V", "As", "As", "In", "In", "In", "As", "As", "As", "Ga", "Ga", "Ga", "As", "As", "As", "In", "In", "In", "As", "As", "As", "Ga", "Ga", "Ga", "As", "As", "As", "In", "In", "In", "As", "As", "As", "Ga", "Ga", "Ga", "As", "As", "As", "In", "In", "In", "As", "As", "As", "Ga", "Ga", "V", "Ga", "Ga", "As", "V", "V", "V", "V", "V", "V", "As", "As", "V", "V", "V", "V", "V", "V", "V", "V", "V", "V", "V", "V", "V", "V", "V", "V", "V", "V", "V", "V", "V", "V", "V", "V", "V", "V", "V", "V", "V", "V", "V", "V"], "cartesian_positions_angstrom": [[0.514, 2.544, -15.28], [2.525, 4.588, -15.254], [-4.711, 3.482, -15.256], [-2.565, 5.643, -15.21], [-5.193, 6.136, -15.233], [-7.305, 4.064, -15.181], [-2.099, 3.028, -15.097], [-0.035, 5.107, -15.119], [-0.528, 1.512, -13.251], [-3.679, 4.542, -13.177], [1.578, 3.432, -13.176], [-6.194, 5.139, -13.204], [-4.25, 7.129, -13.139], [-1.57, 6.586, -13.049], [-3.105, 2.007, -13.095], [-1.151, 4.073, -12.825], [-6.949, 3.776, -11.292], [0.697, 4.57, -11.237], [2.256, 2.199, -10.525], [-2.058, 2.608, -10.268], [-1.897, 5.72, -10.139], [0.114, 2.094, -8.78], [-4.142, 6.127, -8.667], [-4.059, 2.155, -8.504], [-4.23, 4.179, -7.166], [0.01, 0.005, -7.4], [0.074, 4.122, -7.296], [-6.311, 4.158, -5.892], [2.134, 4.142, -5.933], [-2.052, 4.161, -5.927], [-2.077, 6.231, -4.323], [2.077, 2.077, -4.323], [-2.077, 2.077, -4.323], [0.0, 6.231, -2.726], [-4.154, 6.231, -2.726], [0.0, 2.077, -2.726], [-4.154, 4.154, -1.363], [0.0, 0.0, -1.363], [0.0, 4.154, -1.363], [-6.231, 4.154, 0.0], [2.077, 4.154, 0.0], [-2.077, 4.154, 0.0], [-2.077, 6.231, 1.597], [2.077, 2.077, 1.597], [-2.077, 2.077, 1.597], [0.0, 6.231, 3.195], [-4.154, 6.231, 3.195], [0.0, 2.077, 3.195], [-4.154, 4.154, 4.557], [0.0, 0.0, 4.557], [0.0, 4.154, 4.557], [-6.234, 4.101, 5.97], [2.097, 4.209, 5.916], [-2.097, 4.132, 5.918], [2.076, 2.107, 7.448], [-2.15, 2.096, 7.587], [-2.109, 6.146, 7.594], [0.037, 2.52, 9.003], [-0.034, 6.058, 9.214], [-4.272, 5.988, 9.284], [-4.654, 3.844, 10.668], [2.651, 3.686, 10.843], [0.173, 4.151, 10.87], [-3.017, 7.203, 11.003], [0.455, 1.472, 11.145], [-2.148, 4.113, 11.219], [-6.123, 4.117, 12.986], [-1.531, 5.719, 13.032], [-0.922, 2.984, 13.079], [1.587, 2.523, 13.188], [-3.567, 3.585, 13.172], [-0.45, 0.342, 13.198], [1.006, 5.13, 13.171], [-4.181, 6.081, 13.352], [0.563, 1.427, 15.155], [-4.628, 2.467, 15.146], [-2.561, 4.58, 15.176], [2.653, 3.502, 15.221], [-1.993, 1.993, 15.194], [-0.004, 3.994, 15.24], [-2.983, 7.224, 15.262], [-5.191, 5.008, 15.357], [-3.571, 3.488, 17.255], [-1.008, 2.98, 17.279], [-1.511, 5.563, 17.197], [-6.181, 4.02, 17.324], [1.598, 2.486, 17.241], [1.067, 5.064, 17.258], [-4.081, 6.106, 17.302], [-0.492, 0.384, 17.222], [-2.555, 4.522, 19.29], [0.028, 4.024, 19.275], [-4.624, 2.44, 19.297], [-5.148, 5.072, 19.292], [2.626, 3.514, 19.284], [-2.039, 1.926, 19.263], [-3.081, 7.128, 19.26], [0.547, 1.433, 19.289], [-1.523, 5.578, 21.309], [1.052, 5.056, 21.37], [-3.594, 3.474, 21.282], [-4.132, 6.074, 21.331], [-0.501, 0.402, 21.249], [-1.012, 2.981, 21.324], [-6.19, 4.036, 21.319], [1.582, 2.472, 21.322]]}}, {"contact_face": "(110)", "contact_strains_percent": [4.5, -1.5], "area_angstrom2": 103.5, "formula": "As56Ga24In24V102", "electron_barrier_eV": 0.04, "hole_barrier_eV": 0.47, "interface_energy_J_per_m2": null, "k_mesh": [4, 2, 1], "largest_force_eV_per_angstrom": 0.074, "relaxation_settled": true, "thickest_mixed_layer_angstrom": 1.3, "contact_atoms": 102, "contact_atoms_over_3.6_angstrom_from_the_semiconductors": 51, "structure_from_the_learned_potential": {"lattice_angstrom": [[8.308, 0.0, 0.0], [0.0, 12.462, 0.0], [0.034, 4.124, 38.131]], "species": ["V", "V", "V", "V", "V", "V", "V", "V", "V", "V", "V", "V", "V", "V", "V", "V", "As", "As", "As", "As", "As", "V", "V", "V", "V", "V", "V", "V", "V", "V", "V", "V", "As", "In", "In", "As", "In", "In", "In", "In", "As", "As", "As", "As", "As", "As", "Ga", "Ga", "Ga", "Ga", "Ga", "Ga", "As", "As", "As", "As", "As", "As", "In", "In", "In", "In", "In", "In", "As", "As", "As", "As", "As", "As", "Ga", "Ga", "Ga", "Ga", "Ga", "Ga", "As", "As", "As", "As", "As", "As", "In", "In", "In", "In", "In", "In", "As", "As", "As", "As", "As", "As", "Ga", "Ga", "Ga", "Ga", "Ga", "Ga", "As", "As", "As", "As", "As", "As", "In", "In", "In", "In", "In", "In", "As", "As", "As", "As", "As", "As", "Ga", "Ga", "Ga", "Ga", "Ga", "Ga", "As", "V", "As", "V", "V", "V", "V", "V", "V", "V", "As", "As", "V", "V", "V", "As", "As", "As", "V", "V", "V", "V", "V", "V", "V", "V", "V", "V", "V", "V", "V", "V", "V", "V", "V", "V", "V", "V", "V", "V", "V", "V", "V", "V", "V", "V", "V", "V", "V", "V", "V", "V", "V", "V", "V", "V", "V", "V", "V", "V", "V", "V", "V", "V", "V", "V", "V", "V", "V", "V", "V", "V", "V", "V", "V", "V", "V", "V", "V", "V", "V", "V"], "cartesian_positions_angstrom": [[8.234, 2.625, -14.99], [4.065, 5.711, -15.004], [4.054, 2.401, -14.943], [4.08, 11.758, -14.859], [4.088, 8.918, -14.874], [8.247, 8.629, -14.836], [8.246, 11.892, -14.783], [6.1, 4.076, -14.854], [2.042, 4.084, -14.858], [8.23, 5.657, -14.807], [6.129, 7.234, -14.782], [6.162, 0.946, -14.757], [2.037, 7.231, -14.774], [6.214, 10.312, -14.698], [1.966, 10.328, -14.691], [1.997, 0.95, -14.716], [4.045, 4.1, -13.105], [4.086, 7.312, -12.985], [8.232, 1.277, -12.926], [8.25, 10.116, -12.838], [4.082, 0.745, -12.876], [8.25, 4.027, -12.901], [6.087, 5.645, -12.815], [5.993, 2.549, -12.807], [2.037, 5.641, -12.827], [6.117, 8.737, -12.646], [6.355, 11.943, -12.658], [2.093, 8.789, -12.646], [8.24, 7.207, -12.682], [4.095, 10.489, -12.636], [1.824, 11.96, -12.604], [2.135, 2.511, -12.661], [6.697, 4.079, -10.959], [1.213, 4.248, -10.523], [6.12, 10.382, -10.277], [2.059, 1.446, -10.224], [2.012, 7.129, -10.305], [2.168, 10.291, -10.236], [6.207, 1.204, -10.27], [6.307, 6.972, -10.268], [4.139, 6.427, -8.795], [0.048, 1.922, -8.726], [4.074, 1.935, -8.754], [8.3, 10.362, -8.71], [8.318, 6.345, -8.634], [4.152, 10.413, -8.527], [0.034, -0.092, -7.269], [8.331, 4.166, -7.322], [8.339, 8.378, -7.222], [4.12, 12.465, -7.206], [4.119, 4.224, -7.487], [4.171, 8.323, -7.23], [6.244, 0.012, -5.925], [6.194, 4.135, -6.031], [6.25, 8.31, -5.895], [2.061, 12.453, -5.876], [2.104, 4.156, -5.981], [2.099, 8.315, -5.884], [6.231, 10.385, -4.323], [6.231, 2.077, -4.323], [6.231, 6.231, -4.323], [2.077, 10.385, -4.323], [2.077, 2.077, -4.323], [2.077, 6.231, -4.323], [0.0, 10.385, -2.726], [8.308, 2.077, -2.726], [8.308, 6.231, -2.726], [4.154, 10.385, -2.726], [4.154, 2.077, -2.726], [4.154, 6.231, -2.726], [0.0, 0.0, -1.363], [8.308, 4.154, -1.363], [8.308, 8.308, -1.363], [4.154, 12.462, -1.363], [4.154, 4.154, -1.363], [4.154, 8.308, -1.363], [6.231, 0.0, 0.0], [6.231, 4.154, 0.0], [6.231, 8.308, 0.0], [2.077, 12.462, 0.0], [2.077, 4.154, 0.0], [2.077, 8.308, 0.0], [6.231, 10.385, 1.597], [6.231, 2.077, 1.597], [6.231, 6.231, 1.597], [2.077, 10.385, 1.597], [2.077, 2.077, 1.597], [2.077, 6.231, 1.597], [0.0, 10.385, 3.195], [8.308, 2.077, 3.195], [8.308, 6.231, 3.195], [4.154, 10.385, 3.195], [4.154, 2.077, 3.195], [4.154, 6.231, 3.195], [0.0, 0.0, 4.557], [8.308, 4.154, 4.557], [8.308, 8.308, 4.557], [4.154, 12.462, 4.557], [4.154, 4.154, 4.557], [4.154, 8.308, 4.557], [6.238, 0.001, 5.958], [6.236, 4.115, 5.863], [6.24, 8.299, 5.949], [2.07, 12.422, 5.983], [2.069, 4.083, 5.936], [2.071, 8.47, 5.902], [2.08, 6.315, 7.263], [6.267, 6.143, 7.462], [6.207, 2.119, 7.524], [2.08, 2.004, 7.61], [6.194, 10.381, 7.561], [2.123, 10.422, 7.722], [4.059, 6.122, 8.894], [0.139, 6.184, 8.988], [8.254, 2.105, 9.186], [4.193, 2.044, 9.208], [8.245, 10.363, 9.35], [4.226, 10.333, 9.319], [7.339, 7.966, 10.307], [4.564, 7.99, 10.415], [3.623, 4.156, 10.43], [4.867, 0.01, 10.542], [0.536, 4.182, 10.458], [7.604, 0.153, 10.572], [6.183, 5.185, 10.943], [7.855, 10.233, 11.834], [2.119, 1.309, 12.14], [4.401, 2.033, 12.522], [8.164, 2.172, 12.506], [5.942, 6.996, 12.56], [2.069, 3.786, 12.556], [6.265, 0.198, 12.721], [8.133, 5.317, 12.748], [4.339, 5.182, 12.777], [2.174, 6.392, 12.839], [5.551, 10.105, 12.798], [3.648, 11.934, 12.952], [3.813, 8.274, 12.844], [0.544, 12.042, 12.912], [2.005, 10.021, 12.968], [8.063, 8.077, 13.0], [6.244, 3.606, 13.137], [8.32, 9.892, 14.773], [2.081, 1.95, 14.628], [8.282, 3.56, 14.732], [4.158, 3.512, 14.756], [4.204, 0.499, 14.932], [6.116, 8.368, 14.809], [4.063, 6.727, 14.826], [4.023, 9.858, 14.877], [1.945, 8.228, 14.856], [6.234, 11.376, 14.876], [8.242, 6.623, 14.892], [8.25, 0.555, 14.954], [6.236, 1.931, 14.898], [2.042, 4.975, 14.899], [6.179, 5.275, 14.948], [2.036, 11.448, 15.084], [8.255, 5.067, 16.961], [4.118, 5.096, 16.935], [2.016, 6.621, 16.964], [8.25, 8.218, 16.921], [6.166, 6.722, 16.976], [4.077, 8.237, 16.922], [2.005, 9.742, 17.006], [8.286, 11.336, 17.013], [6.199, 9.796, 16.912], [4.119, 11.308, 17.009], [2.056, 0.496, 17.02], [8.282, 2.01, 16.962], [6.218, 0.426, 17.031], [4.142, 2.007, 16.957], [2.052, 3.501, 16.921], [6.196, 3.542, 16.974], [8.262, 6.64, 19.067], [4.096, 6.642, 19.057], [2.02, 8.197, 19.059], [8.254, 9.751, 19.088], [6.182, 8.201, 19.039], [4.115, 9.758, 19.061], [2.036, 11.323, 19.099], [8.275, 0.429, 19.115], [6.2, 11.321, 19.082], [4.129, 0.427, 19.108], [2.036, 1.98, 19.073], [8.276, 3.534, 19.092], [6.214, 1.995, 19.106], [4.115, 3.535, 19.099], [2.033, 5.074, 19.062], [6.187, 5.08, 19.068], [8.258, 8.231, 21.139], [4.106, 8.196, 21.11], [2.036, 9.774, 21.185], [8.269, 11.297, 21.199], [6.18, 9.771, 21.185], [4.117, 11.367, 21.144], [2.03, 0.424, 21.236], [8.278, 1.95, 21.227], [6.213, 0.43, 21.236], [4.118, 1.99, 21.187], [1.995, 3.523, 21.258], [8.268, 5.112, 21.192], [6.239, 3.525, 21.258], [4.109, 5.025, 21.174], [2.047, 6.629, 21.192], [6.168, 6.623, 21.176]]}, "structure_relaxed_in_r2scan": {"lattice_angstrom": [[8.308, 0.0, 0.0], [0.0, 12.462, 0.0], [0.055, 4.134, 38.012]], "species": ["V", "V", "V", "V", "V", "V", "V", "V", "V", "V", "V", "V", "V", "V", "V", "V", "As", "As", "As", "As", "As", "V", "V", "V", "V", "V", "V", "V", "V", "V", "V", "V", "As", "In", "In", "As", "In", "In", "In", "In", "As", "As", "As", "As", "As", "As", "Ga", "Ga", "Ga", "Ga", "Ga", "Ga", "As", "As", "As", "As", "As", "As", "In", "In", "In", "In", "In", "In", "As", "As", "As", "As", "As", "As", "Ga", "Ga", "Ga", "Ga", "Ga", "Ga", "As", "As", "As", "As", "As", "As", "In", "In", "In", "In", "In", "In", "As", "As", "As", "As", "As", "As", "Ga", "Ga", "Ga", "Ga", "Ga", "Ga", "As", "As", "As", "As", "As", "As", "In", "In", "In", "In", "In", "In", "As", "As", "As", "As", "As", "As", "Ga", "Ga", "Ga", "Ga", "Ga", "Ga", "As", "V", "As", "V", "V", "V", "V", "V", "V", "V", "As", "As", "V", "V", "V", "As", "As", "As", "V", "V", "V", "V", "V", "V", "V", "V", "V", "V", "V", "V", "V", "V", "V", "V", "V", "V", "V", "V", "V", "V", "V", "V", "V", "V", "V", "V", "V", "V", "V", "V", "V", "V", "V", "V", "V", "V", "V", "V", "V", "V", "V", "V", "V", "V", "V", "V", "V", "V", "V", "V", "V", "V", "V", "V", "V", "V", "V", "V", "V", "V", "V", "V"], "cartesian_positions_angstrom": [[8.233, 2.617, -15.023], [4.062, 5.715, -15.058], [4.058, 2.388, -14.99], [4.074, 11.747, -14.895], [4.091, 8.936, -14.9], [8.234, 8.614, -14.875], [8.228, 11.923, -14.879], [6.114, 4.074, -14.89], [2.029, 4.087, -14.891], [8.223, 5.654, -14.837], [6.129, 7.221, -14.812], [6.151, 0.953, -14.794], [2.023, 7.221, -14.811], [6.22, 10.32, -14.733], [1.944, 10.318, -14.74], [2.004, 0.948, -14.765], [4.043, 4.098, -13.127], [4.066, 7.364, -12.984], [8.241, 1.264, -12.95], [8.213, 10.184, -12.928], [4.055, 0.685, -12.857], [8.267, 4.024, -12.91], [6.083, 5.666, -12.894], [6.0, 2.518, -12.879], [2.009, 5.633, -12.922], [6.191, 8.672, -12.694], [6.324, 11.963, -12.704], [1.994, 8.765, -12.714], [8.227, 7.14, -12.697], [4.092, 10.379, -12.661], [1.811, 11.899, -12.754], [2.145, 2.504, -12.76], [6.669, 4.066, -11.016], [1.271, 4.222, -10.571], [6.139, 10.413, -10.327], [2.075, 1.508, -10.167], [2.022, 7.121, -10.339], [2.184, 10.249, -10.28], [6.232, 1.178, -10.293], [6.329, 6.918, -10.278], [4.139, 6.385, -8.808], [0.039, 1.952, -8.679], [4.099, 1.963, -8.734], [8.316, 10.372, -8.731], [8.338, 6.331, -8.621], [4.167, 10.396, -8.558], [0.04, -0.095, -7.269], [8.298, 4.166, -7.308], [8.334, 8.385, -7.238], [4.125, 12.457, -7.227], [4.126, 4.215, -7.472], [4.163, 8.304, -7.255], [6.246, 0.005, -5.925], [6.182, 4.146, -6.0], [6.243, 8.313, -5.9], [2.07, 12.451, -5.876], [2.096, 4.156, -5.98], [2.095, 8.317, -5.891], [6.231, 10.385, -4.323], [6.231, 2.077, -4.323], [6.231, 6.231, -4.323], [2.077, 10.385, -4.323], [2.077, 2.077, -4.323], [2.077, 6.231, -4.323], [0.0, 10.385, -2.726], [8.308, 2.077, -2.726], [8.308, 6.231, -2.726], [4.154, 10.385, -2.726], [4.154, 2.077, -2.726], [4.154, 6.231, -2.726], [0.0, 0.0, -1.363], [8.308, 4.154, -1.363], [8.308, 8.308, -1.363], [4.154, 12.462, -1.363], [4.154, 4.154, -1.363], [4.154, 8.308, -1.363], [6.231, 0.0, 0.0], [6.231, 4.154, 0.0], [6.231, 8.308, 0.0], [2.077, 12.462, 0.0], [2.077, 4.154, 0.0], [2.077, 8.308, 0.0], [6.231, 10.385, 1.597], [6.231, 2.077, 1.597], [6.231, 6.231, 1.597], [2.077, 10.385, 1.597], [2.077, 2.077, 1.597], [2.077, 6.231, 1.597], [0.0, 10.385, 3.195], [8.308, 2.077, 3.195], [8.308, 6.231, 3.195], [4.154, 10.385, 3.195], [4.154, 2.077, 3.195], [4.154, 6.231, 3.195], [0.0, 0.0, 4.557], [8.308, 4.154, 4.557], [8.308, 8.308, 4.557], [4.154, 12.462, 4.557], [4.154, 4.154, 4.557], [4.154, 8.308, 4.557], [6.24, 0.003, 5.95], [6.236, 4.125, 5.86], [6.24, 8.296, 5.955], [2.067, 12.404, 5.969], [2.066, 4.081, 5.922], [2.07, 8.457, 5.899], [2.07, 6.304, 7.284], [6.248, 6.134, 7.493], [6.202, 2.126, 7.52], [2.08, 1.991, 7.588], [6.195, 10.386, 7.575], [2.1, 10.402, 7.735], [4.046, 6.15, 8.925], [0.124, 6.19, 9.007], [8.254, 2.088, 9.152], [4.18, 2.072, 9.172], [8.232, 10.354, 9.378], [4.218, 10.396, 9.312], [7.347, 8.045, 10.242], [4.611, 8.093, 10.35], [3.558, 4.156, 10.44], [4.851, 0.096, 10.582], [0.614, 4.148, 10.445], [7.59, 0.203, 10.61], [6.231, 5.112, 11.073], [7.743, 10.281, 11.953], [2.074, 1.322, 12.14], [4.324, 2.073, 12.659], [8.136, 2.164, 12.624], [5.912, 7.162, 12.459], [2.06, 3.8, 12.559], [6.263, 0.344, 12.782], [8.141, 5.312, 12.791], [4.361, 5.262, 12.816], [2.17, 6.392, 12.848], [5.452, 10.202, 12.787], [3.628, 12.032, 13.013], [3.819, 8.269, 12.842], [0.489, 12.046, 12.983], [2.023, 10.056, 13.058], [8.077, 8.107, 13.018], [6.218, 3.608, 13.207], [8.342, 9.909, 14.829], [2.078, 1.986, 14.693], [8.28, 3.586, 14.771], [4.152, 3.547, 14.804], [4.193, 0.527, 15.002], [6.13, 8.432, 14.745], [4.068, 6.741, 14.82], [4.038, 9.884, 14.904], [1.954, 8.213, 14.891], [6.264, 11.404, 14.86], [8.227, 6.647, 14.888], [8.27, 0.56, 14.991], [6.241, 1.96, 14.999], [2.04, 5.017, 14.928], [6.177, 5.321, 14.992], [2.044, 11.483, 15.176], [8.267, 5.081, 16.945], [4.113, 5.114, 16.926], [2.009, 6.638, 16.939], [8.255, 8.212, 16.932], [6.168, 6.747, 16.947], [4.091, 8.247, 16.898], [2.014, 9.736, 17.037], [8.287, 11.328, 17.03], [6.216, 9.79, 16.874], [4.148, 11.298, 17.01], [2.067, 0.484, 17.034], [8.305, 2.028, 16.952], [6.24, 0.443, 17.032], [4.145, 2.034, 17.01], [2.055, 3.532, 16.893], [6.211, 3.56, 17.017], [8.275, 6.647, 18.995], [4.122, 6.659, 18.973], [2.038, 8.202, 19.02], [8.266, 9.742, 19.072], [6.189, 8.211, 18.962], [4.134, 9.773, 18.981], [2.058, 11.309, 19.092], [8.291, 0.411, 19.066], [6.218, 11.333, 19.012], [4.155, 0.435, 19.065], [2.04, 1.975, 18.997], [8.291, 3.555, 19.014], [6.24, 2.006, 19.076], [4.127, 3.542, 19.057], [2.042, 5.1, 18.979], [6.2, 5.085, 19.002], [8.271, 8.232, 21.054], [4.137, 8.193, 20.978], [2.056, 9.792, 21.09], [8.275, 11.309, 21.112], [6.2, 9.79, 21.074], [4.146, 11.414, 21.036], [2.035, 0.44, 21.128], [8.295, 1.952, 21.091], [6.234, 0.459, 21.133], [4.129, 2.006, 21.117], [2.014, 3.523, 21.118], [8.292, 5.118, 21.048], [6.249, 3.54, 21.15], [4.126, 5.029, 21.058], [2.071, 6.628, 21.072], [6.185, 6.621, 21.065]]}}, {"contact_face": "(100)", "contact_strains_percent": [-1.5, -1.5], "area_angstrom2": 69.0, "formula": "As36Ga15In16V69", "electron_barrier_eV": -0.16, "hole_barrier_eV": 0.68, "interface_energy_J_per_m2": null, "rough_electron_barriers_at_the_semiconductors_upper_and_lower_faces_from_the_field_in_its_middle_eV": [-0.02, -0.29], "k_mesh": [4, 4, 1], "largest_force_eV_per_angstrom": 0.016, "relaxation_settled": true, "thickest_mixed_layer_angstrom": 0.2, "contact_atoms": 69, "contact_atoms_over_3.6_angstrom_from_the_semiconductors": 39, "structure_from_the_learned_potential": {"lattice_angstrom": [[8.308, 0.0, 0.0], [0.0, 8.308, 0.0], [-0.01, 2.078, 37.501]], "species": ["V", "V", "V", "V", "V", "V", "V", "V", "V", "V", "V", "V", "V", "V", "V", "V", "V", "V", "V", "V", "V", "V", "V", "V", "As", "As", "As", "As", "As", "V", "In", "In", "In", "In", "As", "As", "As", "As", "Ga", "Ga", "Ga", "Ga", "As", "As", "As", "As", "In", "In", "In", "In", "As", "As", "As", "As", "Ga", "Ga", "Ga", "Ga", "As", "As", "As", "As", "In", "In", "In", "In", "As", "As", "As", "As", "Ga", "Ga", "Ga", "Ga", "As", "As", "As", "As", "In", "In", "In", "In", "As", "As", "As", "As", "Ga", "Ga", "V", "V", "V", "V", "Ga", "As", "As", "As", "V", "V", "V", "V", "V", "V", "V", "V", "V", "V", "V", "V", "V", "V", "V", "V", "V", "V", "V", "V", "V", "V", "V", "V", "V", "V", "V", "V", "V", "V", "V", "V", "V", "V", "V", "V", "V", "V", "V", "V"], "cartesian_positions_angstrom": [[6.226, 2.078, -16.729], [2.08, 2.078, -16.732], [4.153, 8.308, -16.702], [4.153, 4.158, -16.701], [2.075, 6.234, -16.623], [-0.0, 4.18, -16.639], [-0.001, 8.285, -16.639], [6.231, 6.234, -16.624], [-0.001, 2.085, -15.225], [4.155, 2.086, -15.244], [4.153, 6.242, -15.116], [6.25, 4.202, -15.173], [6.252, 8.278, -15.174], [2.055, 8.278, -15.175], [2.055, 4.202, -15.174], [-0.0, 6.237, -15.066], [4.151, 4.152, -13.771], [6.246, 2.091, -13.882], [4.153, 8.342, -13.776], [2.061, 2.091, -13.889], [-0.003, 4.03, -13.551], [-0.002, 0.151, -13.551], [2.264, 6.244, -13.404], [6.047, 6.244, -13.412], [-0.001, 6.245, -12.516], [2.224, 3.945, -12.264], [6.076, 3.951, -12.261], [2.228, 0.234, -12.266], [6.076, 0.229, -12.263], [4.154, 2.093, -12.242], [6.155, 6.246, -10.424], [2.177, 6.244, -10.435], [2.134, 2.09, -10.167], [6.187, 2.087, -10.168], [8.322, 6.238, -8.834], [4.161, 6.234, -8.683], [4.159, 2.079, -8.525], [8.314, 2.085, -8.698], [0.002, -0.058, -7.341], [8.312, 4.225, -7.34], [4.155, -0.052, -7.236], [4.158, 4.211, -7.237], [6.256, 8.298, -5.94], [6.258, 4.165, -5.939], [2.057, -0.01, -5.939], [2.06, 4.165, -5.939], [6.231, 6.231, -4.323], [6.231, 2.077, -4.323], [2.077, 6.231, -4.323], [2.077, 2.077, -4.323], [0.0, 6.231, -2.726], [8.308, 2.077, -2.726], [4.154, 6.231, -2.726], [4.154, 2.077, -2.726], [0.0, 0.0, -1.363], [8.308, 4.154, -1.363], [4.154, 0.0, -1.363], [4.154, 4.154, -1.363], [6.231, 8.308, 0.0], [6.231, 4.154, 0.0], [2.077, 0.0, 0.0], [2.077, 4.154, 0.0], [6.231, 6.231, 1.597], [6.231, 2.077, 1.597], [2.077, 6.231, 1.597], [2.077, 2.077, 1.597], [0.0, 6.231, 3.195], [8.308, 2.077, 3.195], [4.154, 6.231, 3.195], [4.154, 2.077, 3.195], [0.0, 0.0, 4.557], [8.308, 4.154, 4.557], [4.154, 0.0, 4.557], [4.154, 4.154, 4.557], [6.23, 8.303, 5.935], [6.229, 4.148, 5.934], [2.077, -0.005, 5.932], [2.08, 4.149, 5.928], [2.072, 6.224, 7.525], [2.072, 2.074, 7.526], [6.235, 6.227, 7.534], [6.234, 2.071, 7.535], [0.002, 6.092, 9.148], [0.004, 2.185, 9.15], [4.151, 1.934, 9.152], [4.152, 6.35, 9.153], [4.14, 4.142, 10.205], [8.243, 8.292, 10.212], [8.261, 2.308, 11.672], [4.085, 6.447, 11.665], [8.261, 5.972, 11.672], [4.084, 1.845, 11.667], [6.098, 8.296, 11.704], [6.36, 4.137, 11.823], [2.199, 8.295, 11.821], [1.896, 4.138, 11.845], [4.133, 4.14, 13.014], [8.285, 8.292, 13.047], [6.205, 6.227, 13.205], [6.207, 2.052, 13.208], [2.046, 6.224, 13.209], [2.045, 2.055, 13.211], [4.185, 8.297, 13.32], [8.274, 4.14, 13.389], [4.136, 6.207, 14.632], [4.136, 2.071, 14.635], [8.285, 2.032, 14.657], [8.285, 6.244, 14.657], [6.168, 4.14, 14.688], [2.033, 8.294, 14.686], [2.092, 4.14, 14.69], [6.256, 8.293, 14.736], [4.136, 4.141, 16.183], [2.062, 2.06, 16.216], [4.136, 8.295, 16.251], [2.063, 6.22, 16.215], [8.292, 4.142, 16.262], [6.215, 2.068, 16.224], [8.298, 8.295, 16.212], [6.214, 6.213, 16.224], [4.142, 6.226, 17.748], [2.067, 4.145, 17.752], [4.142, 2.062, 17.749], [2.057, 8.299, 17.763], [8.294, 6.238, 17.761], [6.215, 4.145, 17.756], [8.294, 2.051, 17.761], [6.226, 8.299, 17.772], [4.141, 8.304, 19.281], [2.056, 6.244, 19.272], [4.142, 4.15, 19.23], [2.056, 2.056, 19.272], [8.298, 8.304, 19.328], [6.229, 6.243, 19.277], [8.298, 4.15, 19.253], [6.23, 2.057, 19.276]]}, "structure_relaxed_in_r2scan": {"lattice_angstrom": [[8.308, 0.0, 0.0], [0.0, 8.308, 0.0], [-0.032, 2.063, 37.45]], "species": ["V", "V", "V", "V", "V", "V", "V", "V", "V", "V", "V", "V", "V", "V", "V", "V", "V", "V", "V", "V", "V", "V", "V", "V", "As", "As", "As", "As", "As", "V", "In", "In", "In", "In", "As", "As", "As", "As", "Ga", "Ga", "Ga", "Ga", "As", "As", "As", "As", "In", "In", "In", "In", "As", "As", "As", "As", "Ga", "Ga", "Ga", "Ga", "As", "As", "As", "As", "In", "In", "In", "In", "As", "As", "As", "As", "Ga", "Ga", "Ga", "Ga", "As", "As", "As", "As", "In", "In", "In", "In", "As", "As", "As", "As", "Ga", "Ga", "V", "V", "V", "V", "Ga", "As", "As", "As", "V", "V", "V", "V", "V", "V", "V", "V", "V", "V", "V", "V", "V", "V", "V", "V", "V", "V", "V", "V", "V", "V", "V", "V", "V", "V", "V", "V", "V", "V", "V", "V", "V", "V", "V", "V", "V", "V", "V", "V"], "cartesian_positions_angstrom": [[6.24, 2.084, -16.792], [2.073, 2.084, -16.798], [4.152, 8.309, -16.726], [4.152, 4.167, -16.725], [2.069, 6.238, -16.66], [0.003, 4.183, -16.683], [0.003, 8.293, -16.683], [6.236, 6.238, -16.652], [0.0, 2.084, -15.284], [4.156, 2.084, -15.372], [4.153, 6.238, -15.13], [6.255, 4.193, -15.233], [6.255, 8.283, -15.233], [2.057, 8.284, -15.234], [2.057, 4.192, -15.233], [0.0, 6.238, -15.135], [4.154, 4.161, -13.856], [6.271, 2.084, -13.987], [4.154, 8.316, -13.858], [2.04, 2.084, -13.988], [0.001, 3.972, -13.596], [0.001, 0.196, -13.596], [2.298, 6.238, -13.388], [6.014, 6.238, -13.387], [0.001, 6.239, -12.582], [2.239, 3.891, -12.301], [6.07, 3.891, -12.302], [2.239, 0.276, -12.303], [6.07, 0.276, -12.304], [4.154, 2.084, -12.369], [6.109, 6.236, -10.491], [2.197, 6.235, -10.49], [2.206, 2.082, -10.171], [6.103, 2.082, -10.171], [8.308, 6.232, -8.875], [4.154, 6.231, -8.669], [4.154, 2.077, -8.417], [8.308, 2.078, -8.75], [-0.0, -0.062, -7.39], [8.308, 4.217, -7.39], [4.154, -0.067, -7.203], [4.154, 4.221, -7.203], [6.272, 8.296, -5.931], [6.272, 4.166, -5.93], [2.035, -0.012, -5.93], [2.035, 4.166, -5.93], [6.231, 6.231, -4.323], [6.231, 2.077, -4.323], [2.077, 6.231, -4.323], [2.077, 2.077, -4.323], [0.0, 6.231, -2.726], [8.308, 2.077, -2.726], [4.154, 6.231, -2.726], [4.154, 2.077, -2.726], [0.0, 0.0, -1.363], [8.308, 4.154, -1.363], [4.154, 0.0, -1.363], [4.154, 4.154, -1.363], [6.231, 8.308, 0.0], [6.231, 4.154, 0.0], [2.077, 0.0, 0.0], [2.077, 4.154, 0.0], [6.231, 6.231, 1.597], [6.231, 2.077, 1.597], [2.077, 6.231, 1.597], [2.077, 2.077, 1.597], [0.0, 6.231, 3.195], [8.308, 2.077, 3.195], [4.154, 6.231, 3.195], [4.154, 2.077, 3.195], [0.0, 0.0, 4.557], [8.308, 4.154, 4.557], [4.154, 0.0, 4.557], [4.154, 4.154, 4.557], [6.233, 8.308, 5.926], [6.231, 4.154, 5.923], [2.078, -0.001, 5.925], [2.082, 4.154, 5.925], [2.091, 6.232, 7.538], [2.09, 2.075, 7.538], [6.255, 6.227, 7.536], [6.255, 2.079, 7.536], [0.018, 6.074, 9.144], [0.018, 2.228, 9.144], [4.173, 1.916, 9.144], [4.173, 6.387, 9.145], [4.161, 4.151, 10.135], [8.227, 8.305, 10.138], [8.233, 2.226, 11.709], [4.078, 6.397, 11.689], [8.234, 6.073, 11.71], [4.078, 1.903, 11.689], [6.096, 8.303, 11.714], [6.326, 4.149, 11.81], [2.131, 8.303, 11.786], [1.892, 4.148, 11.84], [4.11, 4.149, 13.016], [8.263, 8.303, 13.075], [6.191, 6.235, 13.214], [6.19, 2.063, 13.214], [2.029, 6.237, 13.224], [2.029, 2.06, 13.224], [4.142, 8.303, 13.29], [8.26, 4.149, 13.362], [4.128, 6.21, 14.633], [4.128, 2.086, 14.633], [8.266, 2.046, 14.673], [8.266, 6.25, 14.673], [6.179, 4.148, 14.679], [2.025, 8.302, 14.676], [2.053, 4.148, 14.685], [6.217, 8.302, 14.704], [4.121, 4.147, 16.174], [2.045, 2.055, 16.18], [4.123, 8.301, 16.209], [2.045, 6.239, 16.18], [8.273, 4.147, 16.23], [6.196, 2.058, 16.189], [8.271, 8.301, 16.187], [6.196, 6.236, 16.189], [4.124, 6.247, 17.69], [2.042, 4.147, 17.705], [4.124, 2.047, 17.691], [2.034, 8.301, 17.733], [8.273, 6.256, 17.706], [6.205, 4.147, 17.717], [8.273, 2.037, 17.706], [6.202, 8.301, 17.742], [4.117, 8.301, 19.235], [2.039, 6.256, 19.196], [4.119, 4.147, 19.12], [2.039, 2.037, 19.196], [8.278, 8.3, 19.283], [6.207, 6.256, 19.212], [8.276, 4.147, 19.152], [6.207, 2.037, 19.212]]}}, {"contact_face": "(100)", "contact_strains_percent": [3.8, 3.8], "area_angstrom2": 86.3, "formula": "As42Ga17In20V82", "electron_barrier_eV": 0.03, "hole_barrier_eV": 0.48, "interface_energy_J_per_m2": null, "rough_electron_barriers_at_the_semiconductors_upper_and_lower_faces_from_the_field_in_its_middle_eV": [0.16, -0.09], "depth_of_the_deepest_atom_whose_bonding_differs_from_the_bulks_angstrom": 4.4, "k_mesh": [4, 4, 1], "largest_force_eV_per_angstrom": 0.03, "relaxation_settled": true, "thickest_mixed_layer_angstrom": 0.1, "contact_atoms": 82, "contact_atoms_over_3.6_angstrom_from_the_semiconductors": 47, "structure_from_the_learned_potential": {"lattice_angstrom": [[4.154, 8.308, 0.0], [-8.308, 4.154, 0.0], [0.073, -2.523, 35.924]], "species": ["V", "V", "V", "V", "V", "V", "V", "V", "V", "V", "V", "V", "V", "V", "V", "V", "V", "V", "V", "V", "V", "V", "V", "V", "V", "V", "V", "As", "As", "As", "As", "As", "As", "As", "In", "In", "In", "In", "In", "As", "As", "As", "As", "As", "Ga", "Ga", "Ga", "Ga", "Ga", "As", "As", "As", "As", "As", "In", "In", "In", "In", "In", "As", "As", "As", "As", "As", "Ga", "Ga", "Ga", "Ga", "Ga", "As", "As", "As", "As", "As", "In", "In", "In", "In", "In", "As", "As", "As", "As", "As", "Ga", "Ga", "Ga", "Ga", "Ga", "As", "As", "As", "As", "As", "In", "In", "In", "In", "In", "Ga", "V", "Ga", "As", "As", "As", "As", "As", "V", "V", "V", "V", "V", "V", "V", "V", "V", "V", "V", "V", "V", "V", "V", "V", "V", "V", "V", "V", "V", "V", "V", "V", "V", "V", "V", "V", "V", "V", "V", "V", "V", "V", "V", "V", "V", "V", "V", "V", "V", "V", "V", "V", "V", "V", "V", "V", "V", "V", "V", "V", "V", "V"], "cartesian_positions_angstrom": [[-4.457, 9.594, -16.12], [-1.679, 8.206, -16.127], [1.081, 6.82, -16.131], [-7.22, 4.055, -16.104], [-5.834, 6.829, -16.113], [-1.686, 1.297, -16.126], [-0.297, 4.069, -16.124], [-4.447, 2.679, -16.117], [-3.058, 5.444, -16.116], [0.4, 1.99, -14.717], [-3.759, 7.542, -14.664], [3.156, 7.53, -14.669], [1.793, 4.764, -14.662], [0.392, 8.918, -14.677], [-5.145, 4.762, -14.654], [-2.376, 10.301, -14.646], [-2.383, 3.382, -14.671], [-0.994, 6.166, -14.62], [-1.702, 8.316, -13.319], [-4.424, 9.63, -13.25], [1.092, 6.849, -13.287], [-7.222, 4.018, -13.203], [-0.279, 4.091, -13.266], [-3.099, 5.497, -13.241], [-4.482, 2.661, -13.24], [-5.802, 6.85, -13.122], [-1.714, 1.314, -13.176], [0.374, 1.987, -12.17], [3.178, 7.536, -12.038], [0.326, 8.864, -12.055], [-5.152, 4.682, -12.038], [1.745, 4.777, -12.02], [-3.657, 7.613, -12.031], [-2.36, 3.496, -12.067], [-1.066, 6.183, -11.323], [-2.246, 10.367, -10.923], [-2.196, 1.865, -9.932], [-5.921, 6.472, -10.017], [2.175, 6.273, -9.719], [-3.835, 10.325, -8.628], [-0.233, 6.273, -8.751], [-3.729, 6.245, -8.677], [-0.307, 10.444, -8.734], [0.088, 2.044, -8.651], [-4.184, 4.222, -7.33], [-4.1, 8.211, -7.259], [0.055, -0.031, -7.25], [-0.054, 4.147, -7.298], [-0.1, 8.402, -7.333], [-6.207, 4.164, -5.9], [2.071, 4.171, -5.967], [2.043, 8.299, -5.995], [-2.107, 4.14, -5.934], [-2.072, 8.304, -5.87], [-2.077, 10.385, -4.323], [-6.231, 6.231, -4.323], [2.077, 6.231, -4.323], [-2.077, 2.077, -4.323], [-2.077, 6.231, -4.323], [-4.154, 2.077, -2.726], [-4.154, 6.231, -2.726], [-4.154, 10.385, -2.726], [0.0, 2.077, -2.726], [0.0, 6.231, -2.726], [-4.154, 4.154, -1.363], [-4.154, 8.308, -1.363], [0.0, 0.0, -1.363], [0.0, 4.154, -1.363], [0.0, 8.308, -1.363], [-6.231, 4.154, 0.0], [2.077, 4.154, 0.0], [2.077, 8.308, 0.0], [-2.077, 4.154, 0.0], [-2.077, 8.308, 0.0], [-2.077, 10.385, 1.597], [-6.231, 6.231, 1.597], [2.077, 6.231, 1.597], [-2.077, 2.077, 1.597], [-2.077, 6.231, 1.597], [-4.154, 2.077, 3.195], [-4.154, 6.231, 3.195], [-4.154, 10.385, 3.195], [0.0, 2.077, 3.195], [0.0, 6.231, 3.195], [-4.154, 4.154, 4.557], [-4.154, 8.308, 4.557], [0.0, 0.0, 4.557], [0.0, 4.154, 4.557], [0.0, 8.308, 4.557], [-6.236, 4.149, 5.928], [2.088, 4.205, 5.914], [2.099, 8.261, 5.922], [-2.081, 4.129, 5.982], [-2.104, 8.308, 5.971], [-6.891, 6.26, 7.3], [-1.386, 6.219, 7.434], [-1.474, 2.034, 7.504], [-2.31, 10.426, 7.572], [1.761, 6.23, 7.616], [1.648, 8.895, 9.597], [0.156, 6.409, 9.782], [-6.272, 6.471, 9.804], [-3.823, 11.733, 9.792], [-0.803, 10.431, 9.857], [-0.687, 3.833, 9.917], [-2.198, 7.658, 9.941], [-3.809, 5.06, 9.939], [-0.245, 1.483, 10.892], [-2.896, 2.939, 10.943], [-2.985, 9.757, 11.05], [-5.835, 4.194, 11.039], [2.448, 6.877, 11.022], [-4.309, 7.154, 11.216], [1.322, 4.392, 11.176], [-0.233, 8.407, 11.203], [-1.681, 5.632, 11.247], [1.917, 9.123, 12.403], [-6.475, 6.324, 12.455], [-3.712, 11.859, 12.444], [-0.92, 10.514, 12.49], [-3.713, 4.931, 12.552], [-0.891, 3.533, 12.539], [-5.03, 9.133, 12.578], [-2.309, 7.74, 12.623], [0.491, 6.331, 12.606], [-0.227, 1.482, 13.885], [-2.984, 2.862, 13.935], [-5.771, 4.256, 13.937], [-2.986, 9.815, 13.985], [2.57, 7.05, 13.962], [1.166, 4.231, 14.004], [-4.385, 7.017, 14.022], [-0.204, 8.448, 14.009], [-1.612, 5.624, 14.066], [-3.685, 4.943, 15.459], [-0.918, 3.554, 15.445], [-6.462, 6.33, 15.422], [-0.91, 10.506, 15.434], [1.871, 9.123, 15.409], [-3.682, 11.886, 15.406], [-2.3, 7.733, 15.496], [0.482, 6.344, 15.465], [-5.066, 9.114, 15.468], [-5.762, 4.274, 16.868], [-2.987, 2.885, 16.885], [-0.222, 1.505, 16.869], [-2.989, 9.818, 16.902], [-0.215, 8.438, 16.896], [2.554, 7.051, 16.879], [-4.378, 7.045, 16.904], [-1.603, 5.658, 16.919], [1.164, 4.27, 16.898], [-3.682, 11.909, 18.322], [-0.91, 10.53, 18.337], [1.859, 9.136, 18.326], [-5.071, 9.142, 18.335], [-2.298, 7.755, 18.354], [0.482, 6.375, 18.338], [-6.451, 6.357, 18.325], [-3.695, 4.974, 18.341], [-0.914, 3.591, 18.338]]}, "structure_relaxed_in_r2scan": {"lattice_angstrom": [[4.154, 8.308, 0.0], [-8.308, 4.154, 0.0], [0.086, -2.548, 35.775]], "species": ["V", "V", "V", "V", "V", "V", "V", "V", "V", "V", "V", "V", "V", "V", "V", "V", "V", "V", "V", "V", "V", "V", "V", "V", "V", "V", "V", "As", "As", "As", "As", "As", "As", "As", "In", "In", "In", "In", "In", "As", "As", "As", "As", "As", "Ga", "Ga", "Ga", "Ga", "Ga", "As", "As", "As", "As", "As", "In", "In", "In", "In", "In", "As", "As", "As", "As", "As", "Ga", "Ga", "Ga", "Ga", "Ga", "As", "As", "As", "As", "As", "In", "In", "In", "In", "In", "As", "As", "As", "As", "As", "Ga", "Ga", "Ga", "Ga", "Ga", "As", "As", "As", "As", "As", "In", "In", "In", "In", "In", "Ga", "V", "Ga", "As", "As", "As", "As", "As", "V", "V", "V", "V", "V", "V", "V", "V", "V", "V", "V", "V", "V", "V", "V", "V", "V", "V", "V", "V", "V", "V", "V", "V", "V", "V", "V", "V", "V", "V", "V", "V", "V", "V", "V", "V", "V", "V", "V", "V", "V", "V", "V", "V", "V", "V", "V", "V", "V", "V", "V", "V", "V", "V"], "cartesian_positions_angstrom": [[-4.466, 9.604, -16.045], [-1.683, 8.22, -16.074], [1.066, 6.831, -16.078], [-7.219, 4.065, -16.049], [-5.838, 6.832, -16.063], [-1.694, 1.308, -16.097], [-0.313, 4.072, -16.065], [-4.439, 2.686, -16.064], [-3.065, 5.46, -16.058], [0.4, 1.988, -14.716], [-3.743, 7.548, -14.62], [3.158, 7.525, -14.646], [1.782, 4.775, -14.645], [0.377, 8.922, -14.652], [-5.146, 4.759, -14.623], [-2.372, 10.304, -14.597], [-2.384, 3.392, -14.654], [-1.006, 6.175, -14.586], [-1.698, 8.308, -13.31], [-4.453, 9.611, -13.276], [1.101, 6.859, -13.304], [-7.224, 4.031, -13.235], [-0.278, 4.089, -13.28], [-3.119, 5.506, -13.24], [-4.449, 2.655, -13.266], [-5.789, 6.85, -13.082], [-1.727, 1.298, -13.176], [0.364, 1.988, -12.156], [3.21, 7.526, -11.991], [0.316, 8.853, -11.994], [-5.163, 4.654, -11.977], [1.716, 4.783, -11.973], [-3.651, 7.624, -11.964], [-2.346, 3.514, -12.027], [-1.057, 6.185, -11.382], [-2.286, 10.368, -11.009], [-2.222, 1.909, -9.904], [-5.917, 6.505, -10.016], [2.185, 6.261, -9.694], [-3.796, 10.318, -8.637], [-0.247, 6.276, -8.779], [-3.716, 6.231, -8.667], [-0.355, 10.442, -8.72], [0.087, 2.045, -8.646], [-4.189, 4.217, -7.328], [-4.087, 8.203, -7.265], [0.052, -0.044, -7.258], [-0.052, 4.164, -7.311], [-0.096, 8.391, -7.345], [-6.214, 4.163, -5.892], [2.073, 4.171, -5.97], [2.042, 8.297, -5.988], [-2.107, 4.143, -5.932], [-2.065, 8.305, -5.866], [-2.077, 10.385, -4.323], [-6.231, 6.231, -4.323], [2.077, 6.231, -4.323], [-2.077, 2.077, -4.323], [-2.077, 6.231, -4.323], [-4.154, 2.077, -2.726], [-4.154, 6.231, -2.726], [-4.154, 10.385, -2.726], [0.0, 2.077, -2.726], [0.0, 6.231, -2.726], [-4.154, 4.154, -1.363], [-4.154, 8.308, -1.363], [0.0, 0.0, -1.363], [0.0, 4.154, -1.363], [0.0, 8.308, -1.363], [-6.231, 4.154, 0.0], [2.077, 4.154, 0.0], [2.077, 8.308, 0.0], [-2.077, 4.154, 0.0], [-2.077, 8.308, 0.0], [-2.077, 10.385, 1.597], [-6.231, 6.231, 1.597], [2.077, 6.231, 1.597], [-2.077, 2.077, 1.597], [-2.077, 6.231, 1.597], [-4.154, 2.077, 3.195], [-4.154, 6.231, 3.195], [-4.154, 10.385, 3.195], [0.0, 2.077, 3.195], [0.0, 6.231, 3.195], [-4.154, 4.154, 4.557], [-4.154, 8.308, 4.557], [0.0, 0.0, 4.557], [0.0, 4.154, 4.557], [0.0, 8.308, 4.557], [-6.226, 4.211, 5.913], [2.098, 4.253, 5.908], [2.086, 8.236, 5.928], [-2.097, 4.117, 5.982], [-2.096, 8.294, 5.968], [-6.901, 6.323, 7.309], [-1.313, 6.198, 7.416], [-1.434, 2.007, 7.501], [-2.126, 10.457, 7.507], [1.834, 6.224, 7.712], [1.628, 8.939, 9.627], [0.134, 6.416, 9.829], [-6.299, 6.438, 9.803], [-3.823, 11.736, 9.752], [-0.78, 10.408, 9.835], [-0.695, 3.833, 9.916], [-2.218, 7.655, 9.918], [-3.826, 5.06, 9.947], [-0.25, 1.46, 10.906], [-2.91, 2.945, 10.976], [-3.004, 9.744, 11.071], [-5.847, 4.166, 11.072], [2.405, 6.843, 10.936], [-4.329, 7.161, 11.23], [1.322, 4.381, 11.186], [-0.254, 8.389, 11.214], [-1.7, 5.64, 11.288], [1.917, 9.118, 12.385], [-6.47, 6.3, 12.471], [-3.718, 11.838, 12.398], [-0.912, 10.51, 12.491], [-3.722, 4.922, 12.581], [-0.9, 3.512, 12.54], [-5.038, 9.117, 12.532], [-2.32, 7.734, 12.623], [0.499, 6.331, 12.613], [-0.226, 1.458, 13.837], [-2.98, 2.85, 13.917], [-5.778, 4.24, 13.92], [-2.982, 9.813, 13.927], [2.59, 7.038, 13.901], [1.174, 4.193, 13.964], [-4.397, 6.998, 13.995], [-0.2, 8.466, 13.984], [-1.624, 5.606, 14.065], [-3.68, 4.933, 15.433], [-0.923, 3.528, 15.383], [-6.467, 6.312, 15.383], [-0.903, 10.49, 15.384], [1.874, 9.116, 15.347], [-3.692, 11.863, 15.337], [-2.309, 7.731, 15.468], [0.488, 6.346, 15.383], [-5.061, 9.096, 15.432], [-5.766, 4.253, 16.791], [-2.982, 2.865, 16.85], [-0.234, 1.484, 16.788], [-2.993, 9.813, 16.84], [-0.209, 8.443, 16.83], [2.563, 7.034, 16.798], [-4.386, 7.03, 16.871], [-1.606, 5.643, 16.863], [1.158, 4.252, 16.829], [-3.678, 11.885, 18.256], [-0.912, 10.522, 18.282], [1.866, 9.116, 18.256], [-5.066, 9.127, 18.263], [-2.297, 7.761, 18.267], [0.488, 6.362, 18.245], [-6.462, 6.337, 18.26], [-3.707, 4.954, 18.291], [-0.907, 3.565, 18.257]]}}], "notes_on_the_results": {"why_null": "Values of interface_energy_J_per_m2 and interface_energy_with_no_reservoir_J_per_m2 that aren't known to be sound are left out.", "notes": ["in cells 1, 2, 3 and 4 the two interfaces together are rich in the semiconductor's anions, as the search could choose among a face's endings and add atoms; a real contact with fewer to draw on could have another barrier", "at electron barriers under 0.17 eV the Fermi level is inside r²SCAN's own conduction band, whose electrons may hold the barrier up", "in 1 of its 4 cells the two crystals have mixed, so the interface isn't abrupt: the barrier there is that of the mixed layer found, and not of the contact's own crystal and face, and the interface energy includes the heat of that reaction, as far as this thin cell and short search let it go", "the search could add or remove atoms at the chemical potentials given, as if from a reservoir", "along (001) this ordered alloy is a stack of pure planes, and the search tried only three of each face's four endings, so which parent compound's layer meets the contact, and a surplus of up to a plane, may come from that limit or from only a slight preference", "the calculated gap is 0.2 to 0.4 eV narrower than the measured one"]}, "run_times": ["structure search with the learned potential PET-MAD, 6 runs (105 to 206 atoms): 331 to 1,425 s each on 16 vCPUs (AMD EPYC, Intel Xeon).", "r²SCAN relaxation in our DFT code, 3 runs (106 to 161 atoms): 297 to 619 s each on 16 vCPUs (Intel Xeon).", "r²SCAN single point in our DFT code (106 atoms): 1,760 s on 16 vCPUs (Intel Xeon).", "r²SCAN relaxation in our DFT code (206 atoms): 722 s on 60 vCPUs (Intel Xeon).", "r²SCAN single point in our DFT code, 2 runs (161 to 206 atoms): 268 to 411 s each on 60 vCPUs (Intel Xeon).", "r²SCAN single point in our DFT code (136 atoms): 347 s on 16 vCPUs (Intel Xeon)."]}